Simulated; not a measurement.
{"formula": "Na2CeUS4", "space_group": "P2/m", "property": "band gap", "method": {"name": "HSE06, without phonons or spin–orbit coupling", "program": "dft", "known_error": "We have no test on such magnets, and in our tests on four magnetic dioxides of actinides HSE06 missed the measured gap by 0.3 eV on average."}, "notes": ["The least direct gap is taken within one spin.", "HSE06 with spin–orbit coupling isn't set up here for magnets.", "Spin–orbit coupling, which is left out, splits a partly filled f shell, and may change this gap markedly.", "Coordinates of k are in the reciprocal axes of the conventional cell.", "The remaining notes are on the crystal's structure and ground state.", "r²SCAN leaves the 4f electron of trivalent Ce at the Fermi level, which can make an insulator a metal. A partly filled 4f shell has several states in r²SCAN, and a calculation can end in one that is up to 0.1 eV per atom above the lowest.", "A partly filled 5f shell has several states in r²SCAN, and a calculation can end in one that is up to 0.1 eV per atom above the lowest, with another gap and another ranking of the magnetic orders.", "The ground state's moments on uranium are the spins alone, without the orbital moments that spin–orbit coupling brings. The real moments on uranium, and their order, may be quite different, or they may vanish.", "r²SCAN puts the filled 5f levels of uranium too high and the empty ones too low, so the real gap may be much wider than r²SCAN's.", "r²SCAN can choose the wrong magnetic order, or give one to a crystal that really has none."], "caution": "The crystal's structure or ground state is in some doubt; see the notes after the results.", "structure": {"cell": {"a": 7.157, "b": 4.127, "c": 7.05, "beta": 109.7}, "sites": [["Na", "1a", 0, 0, 0], ["Na", "1e", 0.5, 0.5, 0], ["Ce", "1f", 0, 0.5, 0.5], ["U", "1g", 0.5, 0, 0.5], ["S", "2m", 0.2496, 0, 0.7355], ["S", "2n", 0.2593, 0.5, 0.2661]], "relaxed_in": "r²SCAN", "starting_structure": "a calculated one from the Alexandria database"}, "values": {"band_gap_eV": 0.68, "gap_type": "indirect", "valence_top_at": "Γ", "conduction_bottom_at": "zone-boundary point k = (0.5, 0.5, −0.5)", "least_direct_gap_eV": 0.72, "least_direct_gap_at": "Γ", "band_gap_with_spin_orbit_eV": null}, "ground_state": {"method": "r²SCAN", "program": "dft", "energy_above_hull_meV_per_atom": 0, "band_gap_eV": 0.06, "band_gap_with_spin_orbit_eV": 0.0, "magnetic_order": "ferromagnetic", "kind_of_order_is_decided_in_this_method": false}, "notes_on_the_results": {"notes": ["Both edges belong to the majority spin.", "The remaining notes are on the crystal's structure and ground state.", "The magnetic order is undecided, since an order that lay near or below parallel spins in rougher runs has no final run on this structure."]}, "run_times": {"this_property": ["HSE06 single point with band energies, 3 runs (8 atoms, 45 k-points, spin-polarised): from 10 min (bands at 8 k-points) to 30 min (bands at 10 k-points) on 16 vCPUs (Intel Xeon), summing to 55 min.", "PBEsol+U single point (8 atoms, 12 k-points, spin-polarised): 62 s on 16 vCPUs (Intel Xeon).", "PBEsol+U single point (8 atoms, 12 k-points, spin-polarised): 12 s on 4 vCPUs (Intel Xeon).", "PBEsol+U search for the lowest filling of the orbitals (8 atoms, 12 k-points, spin-polarised, light settings): 1.9 min on 4 vCPUs (Intel Xeon).", "Together these used 15 vCPU-hours."]}}